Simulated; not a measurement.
{"formula": "LaCuSi2", "space_group": "Cmcm", "property": "plasma frequency and Fermi velocity", "method": {"name": "r²SCAN", "program": "The DFT code and BoltzTraP2 26.3.1", "known_error": "In our tests on 28 metals, its plasma frequencies missed the measured ones by 13% in the median and were mostly too high, most of all in the magnets Fe and FeSn, at 1.7 and 2.6 times the measured."}, "notes": ["BoltzTraP2 interpolated the bands from 4368 irreducible k-points. The sums over the Fermi surface are at 300 K, without spin–orbit coupling. The plasma frequency is Drude's, unscreened. All electrons are taken to have one mean free path λ, which isn't calculated. Correlations that make electrons heavier are left out."], "caution": "The crystal's structure or ground state is in some doubt; see the notes after the results.", "structure": {"cell": {"a": 4.303, "b": 17.025, "c": 4.093}, "sites": [["La", "4c", 0, 0.105, 0.25], ["Cu", "4c", 0, 0.322, 0.25], ["Si", "4c", 0, 0.4624, 0.25], ["Si", "4c", 0, 0.7517, 0.25]], "relaxed_in": "r²SCAN", "starting_structure": "a calculated one from the Open Quantum Materials Database"}, "values": {"plasma_frequency_eV": 3.41, "rms_fermi_velocity_1e5_m_per_s": 5.73, "resistivity_times_mean_free_path_1e-16_ohm_m2": 26.6, "lowest_plasma_frequency_eV": 2.36, "highest_plasma_frequency_eV": 4.13, "resistivity_times_mean_free_path_along_best_axis_1e-16_ohm_m2": 19.3, "resistivity_times_mean_free_path_along_worst_axis_1e-16_ohm_m2": 45.2}, "ground_state": {"method": "r²SCAN", "program": "dft", "energy_above_hull_meV_per_atom": 15, "magnetic_order": "none"}, "notes_on_the_results": {"notes": ["The plasma frequency is 4.13 eV along a, 3.50 along c and 2.36 along b, with a root mean square of 3.41. On their own k-mesh, these sums have 0.25 states per eV and atom at the Fermi level.", "The resistivity times λ is 19.3 × 10⁻¹⁶ Ω m² along a, 25.9 along c and 45.2 along b, with a harmonic mean of 26.6.", "The remaining notes are on the crystal's structure and ground state.", "Another structure of this formula, one built by analogy with a form of EuCuSi₂, in space group Cmcm too but with its atoms arranged differently, lies 11 meV per atom below the crystal."]}, "run_times": {"this_property": ["r²SCAN single point with band energies (8 atoms, 270 k-points, bands at 102 k-points): 13 s on 4 vCPUs (AMD EPYC).", "r²SCAN single point with band energies, 10 runs (8 atoms, 270 k-points): from 5 s (bands at 238 k-points) to 31 s (bands at 1,456 k-points) on 16 vCPUs, summing to 2.5 min.", "BoltzTraP2, band interpolation and Boltzmann transport, 4 runs (8 atoms, 5 bands): from 5 s (102 irreducible k-points) to 16 s (1,573 irreducible k-points) on 4 vCPUs (AMD EPYC), summing to 35 s.", "BoltzTraP2, band interpolation and Boltzmann transport (8 atoms, 5 bands, 4,368 irreducible k-points): 60 s on 32 vCPUs (Intel Xeon).", "Together these used 75 vCPU-minutes."]}}